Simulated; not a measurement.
{"formula": "Fr2LiYBr6", "space_group": "Fm-3m", "property": "electric field gradients and quadrupole couplings", "method": {"name": "r²SCAN+rVV10", "program": "dft", "known_error": "In our tests on 74 crystals, 83 quadrupole couplings of various elements lay typically 10% from the measured ones, and within 25% four times in five, though small ones can be far off."}, "notes": ["The gradients are for atoms at rest. Vzz is the tensor's principal value of largest size. A coupling is the size of eQVzz/h, for the isotope's tabulated quadrupole moment Q (Stone, IAEA, INDC(NDS)-0833, 2021).", "The values leave out spin–orbit coupling.", "The remaining notes are on the crystal's structure and ground state.", "Nearly all the compounds of Fr from which the hull is built are copies of like elements' compounds, so a missing competing phase is likelier than usual.", "The gap of a halide in r²SCAN+rVV10 is typically 25 to 35% too narrow, by our tests.", "With spin–orbit coupling a gap in r²SCAN+rVV10 is usually too narrow, so it needn't be nearer the real one than the gap without."], "values": {"sites": {"Fr": {"Vzz_1e21_V_per_m2": 0.0}, "Li": {"Vzz_1e21_V_per_m2": 0.0}, "Y": {"Vzz_1e21_V_per_m2": 0.0}, "Br": {"Vzz_1e21_V_per_m2": 10.6, "asymmetry": 0.0, "Vzz_axis": "along ⟨100⟩ (along its bonds to Li and Y)", "isotope": "79Br", "quadrupole_coupling_size_MHz": 79.2, "highest_NQR_line_MHz": 39.6}}}, "structure": {"cell": {"a": 11.024}, "sites": [["Fr", "8c", 0.25, 0.25, 0.25], ["Li", "4a", 0, 0, 0], ["Y", "4b", 0.5, 0.5, 0.5], ["Br", "24e", 0.248, 0, 0]], "relaxed_in": "r²SCAN+rVV10", "starting_structure": "a guess, made by putting other elements into another crystal's structure, with its cell estimated from like compounds, by learned potentials and a fit to DFT's volumes"}, "ground_state": {"method": "r²SCAN+rVV10", "program": "dft", "energy_above_hull_meV_per_atom": 0, "magnetic_order": "none"}, "notes_on_the_results": {"notes": ["Among the atoms of Br, Vzz lies along 3 different directions.", "By Löwdin's projections, Br's p orbital along the axis of Vzz holds 1.79 electrons, and the two across it 1.90 each on average. These counts move charge from anions to cations, so they compare only between sites with like neighbours, and to about 0.03 electron. In our tests an imbalance of under 0.2 electron followed the gradient poorly."]}, "run_times": {"this_property": ["r²SCAN+rVV10 single point with electric field gradients (10 atoms, 5×5×5 k-mesh): 19 s on 4 vCPUs (Intel Xeon).", "r²SCAN+rVV10 single point (10 atoms, 5×5×5 k-mesh): 24 s on 4 vCPUs (Intel Xeon).", "Together these used 2.9 vCPU-minutes."]}}